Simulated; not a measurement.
{"formula": "Li2ZrN2", "space_group": "P-3m1", "property": "effective masses", "method": {"name": "r²SCAN without spin–orbit coupling or phonons, as the bare bands' conductivity masses, averaged over each edge's carriers at 300 K", "program": "The DFT code and BoltzTraP2 26.3.1", "known_error": "In our tests against HSE06 with spin–orbit coupling, r²SCAN's mean masses were 8% off for the electrons of 12 semiconductors and 13% off for the holes of nine, which were mostly too light."}, "notes": ["A carrier's mass is the harmonic mean over directions.", "The distance to the next band is the least at one k-point, among the states within 0.1 eV of the edge.", "The remaining notes are on the crystal's structure and ground state.", "The gap in r²SCAN is typically 20 to 30% too narrow, by our tests."], "values": {"electron_mass_mₑ": 0.82, "electron_masses_by_direction_mₑ": {"in the ab plane": 0.58, "along c": 5.0}, "electron_density_of_states_mass_mₑ": 2.8, "effective_density_of_conduction_states_at_300_K_per_cm3": 1.2e+20, "conduction_bottom_at": "L", "distance_to_the_next_conduction_band_eV": 2.6, "hole_mass_mₑ": 0.62, "hole_masses_by_direction_mₑ": {"in the ab plane": 0.44, "along c": 3.1}, "hole_density_of_states_mass_mₑ": 1.4, "effective_density_of_valence_states_at_300_K_per_cm3": 4.2e+19, "valence_top_at": "Γ", "distance_to_the_next_valence_band_eV": 0.0}, "structure": {"cell": {"a": 3.279, "c": 5.428}, "sites": [["Li", "2d", "1/3", "2/3", 0.3842], ["Zr", "1a", 0, 0, 0], ["N", "2d", "1/3", "2/3", 0.777]], "relaxed_in": "r²SCAN", "starting_structure": "a calculated one from the Materials Project"}, "ground_state": {"method": "r²SCAN", "program": "dft", "energy_above_hull_meV_per_atom": 0, "magnetic_order": "none"}, "notes_on_the_results": {"notes": ["Two bands meet at the valence top."]}, "run_times": {"this_property": ["r²SCAN single point with band energies, 5 runs (5 atoms, 240 k-points): from 4 s (bands at 284 k-points) to 7 s (bands at 320 k-points) on 4 vCPUs, summing to 29 s.", "BoltzTraP2, band interpolation and Boltzmann transport (5 atoms, 4 bands, 638 irreducible k-points): 20 s on 4 vCPUs (AMD EPYC).", "Together these used 3.3 vCPU-minutes."]}}